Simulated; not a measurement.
{"formula": "CaRu2SiP", "space_group": "I4mm", "property": "orbital make-up of the electronic states", "method": {"name": "r²SCAN, with Löwdin's projections of the states", "program": "our DFT code", "known_error": "In our tests on 61 crystals, our DFT code and VASP agreed within 0.05 eV on a centre and 1 point on a share nine times in ten, but another choice of orbitals often changes a share by 10 to 60% of itself, and typically moves a centre by 0.1 eV, or by 0.3 for an early metal's d and 0.7 for a metal's p."}, "notes": ["Our DFT code projects the states on free atoms' orbitals, made orthogonal by Löwdin's method, and our own script averages over energy, so counts and shares are approximate.", "A shell's centre is the mean energy of the middle 80% of its filled states, over all its element's atoms, and its marks are the means around their 10% and 90% points. Its count includes its share of the bonds, so a formally empty shell has one too.", "Energies are from the Fermi level, and states are counted down to −12 eV, or −17 for Si 3p and P 3p. A shell may have gaps between its marks, so its centre is a mean and needn't be a level. Weight in a distant band can pull a mark far out, and the centre too.", "Densities of states are of both spins, and are converged to about 5%, except beside narrow peaks and in dips. Those at the Fermi level are averaged over about 0.1 eV, so beside a steep edge they take in its tail.", "The rest of the states lies in shells that aren't named, such as most elements' outer s, or in no orbital, as between the atoms. Most metals' empty p shells aren't projected on, so their neighbours' counts and shares take in part of that weight.", "The empty d shell of Ca is projected on for the shares, and not for the counts.", "The d shell of Ca is wide enough to take in part of the neighbours' states, so its weight at the Fermi level can be too high."], "values": {"filled_shells": {"Ru 4d": {"electrons_per_atom": 7.6, "centre_eV": -2.67, "lower_mark_eV": -5.5, "upper_mark_eV": -0.8}, "Si 3p": {"electrons_per_atom": 2.8, "centre_eV": -3.69, "lower_mark_eV": -6.2, "upper_mark_eV": -1.5}, "P 3p": {"electrons_per_atom": 3.6, "centre_eV": -4.73, "lower_mark_eV": -6.5, "upper_mark_eV": -2.0}}, "states_at_the_fermi_level_per_eV_per_atom": 0.53, "mean_states_per_eV_per_atom_in_ranges_from_the_fermi_level": {"−1.5 to 0 eV": 0.66, "−0.3 to 0 eV": 0.54, "0 to 0.3 eV": 0.37, "0 to 1.5 eV": 0.32}, "shares_at_the_fermi_level_percent": {"Ru 4d": 53, "Ca 3d": 16, "Si 3p": 8, "P 3p": 8, "the rest": 15}, "states_at_the_fermi_level_per_eV_per_atom_of_its_element": {"Ca 3d": 0.42, "Ru 4d": 0.69, "Si 3p": 0.22, "P 3p": 0.22}}, "structure": {"cell": {"a": 4.112, "c": 9.658}, "sites": [["Ca", "2a", 0, 0, 0], ["Ru", "4b", 0, 0.5, 0.2466], ["Si", "2a", 0, 0, 0.3674], ["P", "2a", 0, 0, 0.6344]], "relaxed_in": "r²SCAN", "starting_structure": "a calculated one from the Open Quantum Materials Database"}, "ground_state": {"method": "r²SCAN", "program": "our DFT code", "energy_above_hull_meV_per_atom": 0, "magnetic_order": "none"}, "notes_on_the_results": {"notes": ["Within 1.5 eV of the Fermi level the density of states, per eV and atom and averaged over about 0.1 eV, is highest (1.14) at the lower end of that range. Within 1.5 eV of the Fermi level it is lowest (0.26) at +0.65 eV."]}, "run_times": {"this_property": ["Our DFT code, r²SCAN single point with density of states, 2 runs (5 atoms, 9×9×9 k-mesh, 17×17×17 k-mesh for the density of states): 43 to 73 s each on 4 vCPUs (AMD EPYC).", "Of these, the runs added for the analysis of the shells (methods run: r²SCAN) used 4.9 vCPU-minutes.", "Of these, the runs added for the analysis of the Fermi level (methods run: r²SCAN) used 2.9 vCPU-minutes.", "A calculation may also rest on runs that weren't added for it."]}}